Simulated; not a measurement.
{"formula": "CaRh", "space_group": "Cmcm", "property": "electric field gradients and quadrupole couplings", "method": {"name": "r²SCAN", "program": "dft", "known_error": "In our tests on 74 crystals, none a known magnet or with a U, 83 quadrupole couplings lay typically 10% from the measured ones, but small ones can be far off, and in four salts with nearly degenerate d orbitals Fe's Mössbauer splittings were mostly 1.6 to 3 times too large."}, "notes": ["The gradients are for atoms at rest. Vzz is the tensor's principal value of largest size. A coupling is the size of eQVzz/h, for the isotope's tabulated quadrupole moment Q (Stone, IAEA, INDC(NDS)-0833, 2021). A site's number counts its element's sites in the structure's order.", "The gradients are those of the magnetic state, whose order, uneven filling of the orbitals or slight distortion can give a site a gradient or an asymmetry that the structure's symmetry forbids. Where it makes a site's atoms differ, the largest is given. An NQR line leaves out the hyperfine field of that order, which would split it."], "caution": "Some of these results are doubtful; see the notes after them.", "structure": {"cell": {"a": 8.618, "b": 7.109, "c": 5.362}, "sites": [["Ca", "8g", 0.184, 0.3433, 0.25], ["Rh", "4a", 0, 0, 0], ["Rh", "4c", 0, 0.6845, 0.25]], "relaxed_in": "r²SCAN", "starting_structure": "a calculated one from the Alexandria database"}, "values": {"sites": {"Ca": {"Vzz_1e21_V_per_m2": 1.52, "asymmetry": 0.89, "Vzz_axis": "along c", "isotope": "43Ca", "quadrupole_coupling_size_MHz": 1.5, "highest_NQR_line_MHz": 0.294}, "Rh1": {"Vzz_1e21_V_per_m2": -4.1, "asymmetry": 0.43}, "Rh2": {"Vzz_1e21_V_per_m2": -1.63, "asymmetry": 0.77}}}, "ground_state": {"method": "r²SCAN", "program": "dft", "energy_above_hull_meV_per_atom": 48, "magnetic_order": "antiferromagnetic", "kind_of_order_is_decided_in_this_method": false}, "notes_on_the_results": {"notes": ["At Rh1 and Rh2, a coarser mesh of k-points may change the gradient by up to a quarter, or by 0.04 × 10²¹ V/m² where it is small.", "Where the asymmetry is near 1, Vzz's sign and axis say little.", "The remaining notes are on the crystal's structure and ground state.", "The magnetic order is undecided, since the lowest states are too close to rank with confidence. DFT often gives a metal weak moments that the real one lacks, so this one's may not be real."]}, "run_times": {"this_property": ["r²SCAN single point with electric field gradients, 2 runs (16 atoms, spin-polarised): 30 s (280 k-points) and 57 s (588 k-points) on 16 vCPUs (AMD EPYC)."]}}